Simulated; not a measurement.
{"series": "Bi adatoms on bare faces of compounds and semiconductors", "what_changes": "the substrate", "about": "These values are gathered from the members' own records, and the series may have further members that aren't given here. A pair of members is compared in the methods that have both. The methods disagree on it if two put it in opposite orders, each by more than any stated margin, and it's otherwise too close to tell if one is within that margin. Signs are counted likewise. A percentage is null where the mean size is within the margin. Agreement between methods doesn't show that they're right.", "quantities": [{"quantity": "barrier for hopping, in the easiest direction, in eV", "methods_and_checks": ["Plane-wave PAW in the DFT code. Sites and paths were searched on a learned potential that was corrected to each member's first method, and were converged in every semilocal one, while any hybrid's values are single points. A barrier for hopping is the highest saddle on the lowest route that was found from the adatom's lowest site to a copy of it, less that site's energy. On flat faces, mostly of metals, r²SCAN+rVV10's barriers have a median error of 26% against 87 measurements, which misses our mark of 20%. Only 9 of them weren't on metals."], "members": [{"member": "bare AlN(10-10)", "note": "Its own record lists a doubt.", "r²SCAN+rVV10": 0.564, "rev-vdW-DF2": 0.487, "PBEsol": 0.441, "HSE06": 0.621}, {"member": "bare C54-TiSi₂(001)", "r²SCAN+rVV10": 0.917, "rev-vdW-DF2": 0.759, "RPBE": 0.74}, {"member": "bare CoSi₂(111), ending in a Si–Co–Si trilayer", "r²SCAN+rVV10": 0.625, "rev-vdW-DF2": 0.582, "RPBE": 0.656}, {"member": "bare GaAs(110)", "r²SCAN+rVV10": 0.392, "rev-vdW-DF2": 0.325, "PBEsol": 0.289, "HSE06": 0.358}, {"member": "bare GaN(10-10)", "note": "Its own record lists a doubt.", "r²SCAN+rVV10": 0.806, "rev-vdW-DF2": 0.688, "PBEsol": 0.644, "HSE06": 0.871}, {"member": "bare InP(110)", "note": "Its own record lists a doubt.", "r²SCAN+rVV10": 0.386, "rev-vdW-DF2": 0.263, "PBEsol": 0.226, "HSE06": 0.349}, {"member": "bare MgO(100)", "note": "Its own record lists a doubt.", "r²SCAN+rVV10": 0.079, "rev-vdW-DF2": 0.225, "HSE06": 0.056}, {"member": "bare NiAl(110)", "r²SCAN+rVV10": 0.472, "rev-vdW-DF2": 0.422, "RPBE": 0.404}, {"member": "bare NiSi(010), in the setting Pnma, whose b is the shortest axis", "note": "Its own record lists a doubt.", "r²SCAN+rVV10": 0.448, "rev-vdW-DF2": 0.444, "RPBE": 0.416}, {"member": "bare RuAl(110)", "note": "Its own record lists a doubt.", "rev-vdW-DF2": 0.526, "r²SCAN+rVV10": 0.569, "RPBE": 0.498}, {"member": "bare Si(100), with buckled dimers (p(2×2))", "note": "Its own record lists a doubt.", "r²SCAN+rVV10": 0.256, "rev-vdW-DF2": 0.168, "PBEsol": 0.348, "HSE06": 0.361}, {"member": "bare TaC(100)", "r²SCAN+rVV10": 0.869, "rev-vdW-DF2": 0.806, "RPBE": 0.742}, {"member": "bare TiC(100)", "r²SCAN+rVV10": 0.217, "rev-vdW-DF2": 0.175, "RPBE": 0.202}, {"member": "bare WC(0001), ending in W", "r²SCAN+rVV10": 0.425, "rev-vdW-DF2": 0.417, "RPBE": 0.39}, {"member": "bare ZrN(100)", "note": "Its own record lists a doubt.", "r²SCAN+rVV10": 0.69, "rev-vdW-DF2": 0.809, "RPBE": 0.572}, {"member": "bare anatase TiO₂(101)", "note": "Its own record lists a doubt.", "r²SCAN+rVV10": 0.284, "rev-vdW-DF2": 0.451, "PBEsol": 0.531, "HSE06": 0.198}, {"member": "bare cubic TaN(100), distorted", "note": "Its own record lists a doubt.", "rev-vdW-DF2": 0.377, "r²SCAN+rVV10": 0.28, "RPBE": 0.289}, {"member": "bare monoclinic HfO₂(-111)", "note": "Its own record lists a doubt.", "r²SCAN+rVV10": 0.541, "HSE06": 0.545}, {"member": "bare monoclinic ZrO₂(-111)", "note": "Its own record lists a doubt.", "r²SCAN+rVV10": 0.543, "HSE06": 0.443}, {"member": "bare tetragonal W₂N(001), of the β-Mo₂N type", "note": "Its own record lists a doubt.", "rev-vdW-DF2": 1.504, "r²SCAN+rVV10": 1.576, "RPBE": 1.436}, {"member": "bare wurtzite ZnO(10-10)", "note": "Its own record lists a doubt.", "r²SCAN+rVV10": 0.598, "rev-vdW-DF2": 0.412, "PBEsol": 0.441, "HSE06": 0.673}, {"member": "bare α-Al₂O₃(0001)", "r²SCAN+rVV10": 0.431, "rev-vdW-DF2": 0.38, "PBEsol": 0.401, "HSE06": 0.422}, {"member": "bare β-Mo₂N(001)", "note": "Its own record lists a doubt.", "rev-vdW-DF2": 1.456, "r²SCAN+rVV10": 1.549, "RPBE": 1.396}, {"member": "bare θ-TaN(0001), ending in Ta", "note": "Its own record lists a doubt.", "rev-vdW-DF2": 0.453, "r²SCAN+rVV10": 0.405, "RPBE": 0.401}], "agreement": {"margin": 0.02, "all methods": {"on_each_member's_sign": {"agree": 24, "disagree": 0}, "on_each_pair's_order": {"agree": 207, "disagree": 25, "too_close_to_tell": 18}}, "rev-vdW-DF2 against r²SCAN+rVV10": {"on_each_member's_sign": {"agree": 22, "disagree": 0}, "on_each_pair's_order": {"agree": 194, "disagree": 20, "too_close_to_tell": 17}, "mean_difference": -0.0322, "mean_absolute_difference_as_percent_of_the_mean_size": 14.5, "mean_absolute_difference_in_changes_between_members_as_percent_of_their_mean_size": 26.5}, "RPBE against r²SCAN+rVV10": {"on_each_member's_sign": {"agree": 13, "disagree": 0}, "on_each_pair's_order": {"agree": 71, "disagree": 1, "too_close_to_tell": 6}, "mean_difference": -0.0692, "mean_absolute_difference_as_percent_of_the_mean_size": 10.8, "mean_absolute_difference_in_changes_between_members_as_percent_of_their_mean_size": 17.0}, "HSE06 against r²SCAN+rVV10": {"on_each_member's_sign": {"agree": 11, "disagree": 0}, "on_each_pair's_order": {"agree": 50, "disagree": 1, "too_close_to_tell": 4}, "mean_difference": 0.00155, "mean_absolute_difference_as_percent_of_the_mean_size": 12.2, "mean_absolute_difference_in_changes_between_members_as_percent_of_their_mean_size": 34.6}, "PBEsol against r²SCAN+rVV10": {"on_each_member's_sign": {"agree": 8, "disagree": 0}, "on_each_pair's_order": {"agree": 19, "disagree": 7, "too_close_to_tell": 2}, "mean_difference": -0.0495, "mean_absolute_difference_as_percent_of_the_mean_size": 28.9, "mean_absolute_difference_in_changes_between_members_as_percent_of_their_mean_size": 75.5}}}, {"quantity": "barrier for hopping, in any other direction, in eV", "methods_and_checks": ["Plane-wave PAW in the DFT code. Sites and paths were searched on a learned potential that was corrected to each member's first method, and were converged in every semilocal one, while any hybrid's values are single points. A barrier for hopping is the highest saddle on the lowest route that was found from the adatom's lowest site to a copy of it, less that site's energy. On flat faces, mostly of metals, r²SCAN+rVV10's barriers have a median error of 26% against 87 measurements, which misses our mark of 20%. Only 9 of them weren't on metals."], "members": [{"member": "bare AlN(10-10)", "note": "Its own record lists a doubt.", "r²SCAN+rVV10": 1.3, "rev-vdW-DF2": 1.414, "PBEsol": 1.474, "HSE06": 1.395}, {"member": "bare C54-TiSi₂(001)", "r²SCAN+rVV10": 1.085, "rev-vdW-DF2": 0.885, "RPBE": 0.831}, {"member": "bare GaAs(110)", "r²SCAN+rVV10": 1.221, "rev-vdW-DF2": 1.219, "PBEsol": 1.134, "HSE06": 1.17}, {"member": "bare GaN(10-10)", "note": "Its own record lists a doubt.", "r²SCAN+rVV10": 1.379, "rev-vdW-DF2": 1.432, "PBEsol": 1.43, "HSE06": 1.472}, {"member": "bare InAs(110)", "r²SCAN+rVV10": 1.096, "rev-vdW-DF2": 1.07, "PBEsol": 0.973, "HSE06": 1.031}, {"member": "bare InP(110)", "note": "Its own record lists a doubt.", "r²SCAN+rVV10": 1.074, "rev-vdW-DF2": 1.047, "PBEsol": 0.965, "HSE06": 0.998}, {"member": "bare NiAl(110)", "r²SCAN+rVV10": 0.567, "rev-vdW-DF2": 0.526, "RPBE": 0.476}, {"member": "bare NiSi(010), in the setting Pnma, whose b is the shortest axis", "note": "Its own record lists a doubt.", "r²SCAN+rVV10": 0.671, "rev-vdW-DF2": 0.601, "RPBE": 0.636}, {"member": "bare Si(100), with buckled dimers (p(2×2))", "note": "Its own record lists a doubt.", "r²SCAN+rVV10": 0.721, "PBEsol": 0.801, "HSE06": 0.979}, {"member": "bare cubic TaN(100), distorted", "note": "Its own record lists a doubt.", "rev-vdW-DF2": 0.48, "r²SCAN+rVV10": 0.466, "RPBE": 0.426}, {"member": "bare monoclinic HfO₂(-111)", "note": "Its own record lists a doubt.", "r²SCAN+rVV10": 0.568, "HSE06": 0.613}, {"member": "bare monoclinic ZrO₂(-111)", "note": "Its own record lists a doubt.", "rev-vdW-DF2": 0.496}]}, {"quantity": "adsorption energy, in eV", "methods_and_checks": ["Plane-wave PAW in the DFT code. Sites and paths were searched on a learned potential that was corrected to each member's first method, and were converged in every semilocal one, while any hybrid's values are single points. An adsorption energy is from the clean slab and the free atom, and is negative where the atom binds. Against 26 measured adsorption energies of metal atoms, nearly all on metals, r²SCAN+rVV10's median error is 26% (0.53 eV; always guessing the measured median gives 15%), and it binds too strongly in 21. That misses our mark of 10%."], "members": [{"member": "bare AlN(10-10)", "note": "Its own record lists a doubt.", "r²SCAN+rVV10": -2.023, "rev-vdW-DF2": -2.189, "PBEsol": -2.199, "HSE06+D3(BJ)": -2.312}, {"member": "bare C54-TiSi₂(001)", "r²SCAN+rVV10": -3.667, "rev-vdW-DF2": -3.738, "RPBE": -3.003}, {"member": "bare CoSi₂(111), ending in a Si–Co–Si trilayer", "r²SCAN+rVV10": -3.801, "rev-vdW-DF2": -3.756, "RPBE": -3.127}, {"member": "bare GaAs(110)", "r²SCAN+rVV10": -1.774, "rev-vdW-DF2": -2.047, "PBEsol": -2.13, "HSE06+D3(BJ)": -2.027}, {"member": "bare GaN(10-10)", "note": "Its own record lists a doubt.", "r²SCAN+rVV10": -2.099, "rev-vdW-DF2": -2.272, "PBEsol": -2.208, "HSE06+D3(BJ)": -2.302}, {"member": "bare Ge(100), with buckled dimers (p(2×2))", "note": "Its own record lists a doubt, and the adatom is only metastable on the surface. A rearranged structure has an adsorption energy of -2.57 eV in r²SCAN+rVV10.", "r²SCAN+rVV10": -2.348, "rev-vdW-DF2": -2.614, "PBEsol": -2.626, "HSE06+D3(BJ)": -2.497}, {"member": "bare InAs(110)", "r²SCAN+rVV10": -1.729, "rev-vdW-DF2": -2.0, "PBEsol": -2.04, "HSE06+D3(BJ)": -1.943}, {"member": "bare InP(110)", "note": "Its own record lists a doubt.", "r²SCAN+rVV10": -1.86, "rev-vdW-DF2": -2.112, "PBEsol": -2.141, "HSE06+D3(BJ)": -2.06}, {"member": "bare MgO(100)", "note": "Its own record lists a doubt.", "r²SCAN+rVV10": -0.406, "rev-vdW-DF2": -0.526, "PBEsol": -0.538, "HSE06+D3(BJ)": -0.689}, {"member": "bare NiAl(110)", "r²SCAN+rVV10": -3.358, "rev-vdW-DF2": -3.417, "RPBE": -2.713}, {"member": "bare NiSi(010), in the setting Pnma, whose b is the shortest axis", "note": "Its own record lists a doubt.", "r²SCAN+rVV10": -3.467, "rev-vdW-DF2": -3.635, "RPBE": -2.943}, {"member": "bare RuAl(110)", "note": "Its own record lists a doubt.", "rev-vdW-DF2": -3.966, "r²SCAN+rVV10": -3.869, "RPBE": -3.223}, {"member": "bare Si(100), with buckled dimers (p(2×2))", "note": "Its own record lists a doubt.", "r²SCAN+rVV10": -2.726, "rev-vdW-DF2": -2.749, "PBEsol": -2.989, "HSE06+D3(BJ)": -2.843}, {"member": "bare TaC(100)", "r²SCAN+rVV10": -2.839, "rev-vdW-DF2": -3.043, "RPBE": -2.206}, {"member": "bare TiC(100)", "r²SCAN+rVV10": -2.273, "rev-vdW-DF2": -2.552, "RPBE": -1.707}, {"member": "bare WC(0001), ending in W", "r²SCAN+rVV10": -4.183, "rev-vdW-DF2": -4.258, "RPBE": -3.481}, {"member": "bare ZrN(100)", "note": "Its own record lists a doubt.", "r²SCAN+rVV10": -3.015, "rev-vdW-DF2": -3.047, "RPBE": -2.222}, {"member": "bare anatase TiO₂(101)", "note": "Its own record lists a doubt.", "r²SCAN+rVV10": -0.7, "rev-vdW-DF2": -1.058, "PBEsol": -1.051, "HSE06+D3(BJ)": -0.565}, {"member": "bare cubic TaN(100), distorted", "note": "Its own record lists a doubt.", "rev-vdW-DF2": -2.909, "r²SCAN+rVV10": -2.701, "RPBE": -2.11}, {"member": "bare monoclinic HfO₂(-111)", "note": "Its own record lists a doubt.", "r²SCAN+rVV10": -0.958, "rev-vdW-DF2": -1.069, "PBEsol": -1.104, "HSE06+D3(BJ)": -1.174}, {"member": "bare monoclinic ZrO₂(-111)", "note": "Its own record lists a doubt.", "r²SCAN+rVV10": -0.928, "rev-vdW-DF2": -1.1, "PBEsol": -1.12, "HSE06+D3(BJ)": -1.104}, {"member": "bare tetragonal W₂N(001), of the β-Mo₂N type", "note": "Its own record lists a doubt.", "rev-vdW-DF2": -4.6, "r²SCAN+rVV10": -4.582, "RPBE": -3.765}, {"member": "bare wurtzite ZnO(10-10)", "note": "Its own record lists a doubt.", "r²SCAN+rVV10": -1.567, "rev-vdW-DF2": -1.768, "PBEsol": -1.652, "HSE06+D3(BJ)": -1.678}, {"member": "bare α-Al₂O₃(0001)", "r²SCAN+rVV10": -0.89, "rev-vdW-DF2": -1.104, "PBEsol": -1.0, "HSE06+D3(BJ)": -1.045}, {"member": "bare β-Mo₂N(001)", "note": "Its own record lists a doubt.", "rev-vdW-DF2": -4.288, "r²SCAN+rVV10": -4.181, "RPBE": -3.387}, {"member": "bare θ-TaN(0001), ending in Ta", "note": "Its own record lists a doubt.", "rev-vdW-DF2": -4.762, "r²SCAN+rVV10": -4.677, "RPBE": -4.058}], "agreement": {"margin": 0.02, "all methods": {"on_each_member's_sign": {"agree": 26, "disagree": 0}, "on_each_pair's_order": {"agree": 313, "disagree": 6, "too_close_to_tell": 6}}, "rev-vdW-DF2 against r²SCAN+rVV10": {"on_each_member's_sign": {"agree": 26, "disagree": 0}, "on_each_pair's_order": {"agree": 317, "disagree": 3, "too_close_to_tell": 5}, "mean_difference": -0.152, "mean_absolute_difference_as_percent_of_the_mean_size": 6.1, "mean_absolute_difference_in_changes_between_members_as_percent_of_their_mean_size": 7.8}, "PBEsol against r²SCAN+rVV10": {"on_each_member's_sign": {"agree": 13, "disagree": 0}, "on_each_pair's_order": {"agree": 74, "disagree": 1, "too_close_to_tell": 3}, "mean_difference": -0.215, "mean_absolute_difference_as_percent_of_the_mean_size": 13.9, "mean_absolute_difference_in_changes_between_members_as_percent_of_their_mean_size": 13.7}, "HSE06+D3(BJ) against r²SCAN+rVV10": {"on_each_member's_sign": {"agree": 13, "disagree": 0}, "on_each_pair's_order": {"agree": 76, "disagree": 1, "too_close_to_tell": 1}, "mean_difference": -0.172, "mean_absolute_difference_as_percent_of_the_mean_size": 12.5, "mean_absolute_difference_in_changes_between_members_as_percent_of_their_mean_size": 13.3}, "RPBE against r²SCAN+rVV10": {"on_each_member's_sign": {"agree": 13, "disagree": 0}, "on_each_pair's_order": {"agree": 76, "disagree": 0, "too_close_to_tell": 2}, "mean_difference": 0.667, "mean_absolute_difference_as_percent_of_the_mean_size": 18.6, "mean_absolute_difference_in_changes_between_members_as_percent_of_their_mean_size": 11.9}}}]}